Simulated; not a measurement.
{"formula": "Rb2LiBP2", "space_group": "C2/m", "property": "spin–orbit splittings at the band edges", "method": {"name": "r²SCAN with spin–orbit coupling", "program": "dft", "known_error": "In our tests on 11 semiconductors with no atom heavier than tellurium, r²SCAN's split-off energies were typically 5% under the measured ones (in Carrier and Wei, arXiv:cond-mat/0403409), while its gaps are usually too narrow, and its spin splittings have had only one test against measurement (Sakano et al., arXiv:1205.3005)."}, "notes": ["The bands, and so the gap, were made self-consistent with spin–orbit coupling, with no atom moved.", "The crystal has an inversion, which with time reversal keeps every level twofold, so no band's spins are split.", "Coordinates of k are in the reciprocal axes of the conventional cell.", "The remaining notes are on the crystal's structure and ground state.", "The gap in r²SCAN+rVV10 is typically 20 to 30% too narrow, by our tests."], "structure": {"cell": {"a": 12.043, "b": 5.008, "c": 11.839, "beta": 117.98}, "sites": [["Rb", "4i", 0.0854, 0, 0.3965], ["Rb", "4i", 0.3358, 0, 0.8243], ["Li", "4i", 0.3327, 0, 0.1218], ["B", "2a", 0, 0, 0], ["B", "2d", 0, 0.5, 0.5], ["P", "4i", 0.1009, 0, 0.9288], ["P", "4i", 0.3571, 0, 0.3556]], "relaxed_in": "r²SCAN+rVV10", "starting_structure": "a calculated one, made by putting other elements into a structure from the Materials Project or the Crystallography Open Database and relaxing it with the learned potential PET-OMat"}, "values": {"r²SCAN_gap_without_the_coupling_eV": 2.01, "r²SCAN_gap_with_the_coupling_eV": 2.01, "valence_top_at": "zone-boundary point k = (1, 0, 0)", "conduction_bottom_at": "zone-boundary point k = (0.5, 0.5, −0.5)", "valence_spin_splitting_meV": 0, "valence_spin_splitting_coefficient_α_eV_Å": 0, "conduction_spin_splitting_meV": 0, "conduction_spin_splitting_coefficient_α_eV_Å": 0}, "ground_state": {"method": "r²SCAN+rVV10", "program": "dft", "energy_above_hull_meV_per_atom": 42, "magnetic_order": "none"}, "notes_on_the_results": {"notes": ["Without the coupling, neither edge is a threefold level that lies clear of the other bands, so no split-off energy is given."]}, "run_times": {"this_property": ["r²SCAN single point, 2 runs (12 atoms): 8 s (40 k-points) and 14 s (128 k-points) on 4 vCPUs (Intel Xeon).", "r²SCAN single point with band energies (12 atoms, 40 k-points, bands at 77 k-points): 11 s on 16 vCPUs (Intel Xeon).", "r²SCAN single point with band energies (12 atoms, 40 k-points, bands at 23 k-points): 14 s on 4 vCPUs (Intel Xeon).", "r²SCAN+SOC single point with band energies (12 atoms, 40 k-points, with a search for the band edges over many further k-points): 10 s on 16 vCPUs (AMD EPYC).", "Together these used 8.0 vCPU-minutes."]}}